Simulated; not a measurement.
{"property": "core-level binding energies and their shifts (XPS)", "surface": "Si(100)-(2×1), with one OH and one H on each dimer, and every OH on the same side of the row", "species": "butanal (butanal), after a reaction on the surface. Its O is bonded to 1 Si of the surface; 1 of its C is bonded to 1 Si of the surface. It has gone into one of the slab's bonds. Within the slab 1 Si–Si bond opened.", "structure_from": "r²SCAN+rVV10 in our DFT code relaxed it, after a search with a learned potential. That search was for the whole adsorbate and met this product on the way, so other products may lie lower, and the barrier to it wasn't calculated. In that functional it lies at -1.87 eV from the clean slab and the free adsorbate.", "series": ["Core levels of the products of the adsorption of aldehydes and ketones on Si(100)-(2×1), with one OH and one H on each dimer, and every OH on the same side of the row, changing the groups on the carbonyl", "Core levels of the products of the adsorption of butanal on Si(100), changing how the surface is ended"], "slab": "The slab was cut from the bulk crystal, with 7 atomic layers and an H-capped back. The lowest 2 layers and their H are held. The best arrangements from annealing with the learned potential PET-MAD-S were at most 0.01 eV lower in DFT. Here its cell has 56 Si, 32 H, 5 O and 4 C in all, on 1.18 nm², which makes 0.85 of the added species per nm². The clean face is metastable, as a rearranged form of a slab of 84 atoms lies about 0.8 eV lower in r²SCAN+rVV10.", "definition": "A binding energy is the energy that takes one electron out of that atom's core shell, with the other electrons relaxed and the nuclei held, as in the main line of an X-ray photoelectron spectrum (XPS). It counts from the clean face's vacuum level, with the substrate's own lines held where they are on the clean face, as spectra are aligned in practice. A measured spectrum counts from the sample's Fermi level, and so lies several eV lower, so it's the distances between the lines here, the substrate's included, that compare with one. A shift is this line less the other, so that a positive one is a higher binding energy. Its initial-state part is the change in the depth of the shell's Kohn–Sham level without a hole, and its final-state part is the rest, which is negative where the hole is better screened. Satellites, multiplets and vibrations are left out.", "method": "Plane-wave PAW DFT in VASP 6.6.1, in r²SCAN, HSE06 and PBEsol, all on that one structure, with a cutoff of 450 eV, real-space projectors, Gaussian smearing of 0.05 eV, a shifted 2×2 mesh, and the Coulomb kernel cut off across the vacuum. The PAW files are Si_GW, H, O and C. Each energy is the difference of two self-consistent total energies, with and without the hole (ΔSCF). The hole is spherical and has no spin, and the rest of the core is frozen. The runs have no spin. The electron leaves the slab. Our own classical correction turns the thin slab, with a hole in every cell, into a thick solid with one hole. It treats the hole as a charge in a layered dielectric (after Komsa and Pasquarello, Phys. Rev. Lett. 110, 095505, 2013), whose permittivity is the slab's own answer to a field in r²SCAN. With a hole the bands' fillings are held, with few or no empty bands, so VASP's warnings of too few bands and of their order are expected. The energy is minimised until a step gains under 3 meV, or for at most 16 steps (twice, if those still gain over 30), in PBEsol from the ground state's orbitals, and then in each other functional from the last one's. That aims at the state which grows out of the ground state, though where the hole pulls an empty level down, electrons can drift into it. HSE06 took one point of that mesh, plus r²SCAN's change from there to the whole mesh. Charges are Bader's, from critic2, and count the hole's own. They're only a rough guide to a shift, since a hole makes its atom's basin swell, and the border between two atoms of one element moves easily. So a species' gain of Bader electrons overstates what the hole draws from the slab, most of all where its atom is bonded to the surface. A bond here is a distance within about 0.4 Å of the sum of two covalent radii.", "scale": "The calculation gives only differences, so each functional is made to match one measured line of each element, which no shift depends on: O 1s at 539.9 eV in H2O gas (as given by Ozaki et al., 2016); C 1s at 290.84 eV in CH4 gas (as given by Wang and Chong, 2025); Si 2p3/2 at 107.1 eV in SiH4 gas (our estimate from the 107.3 eV that Ozaki et al., 2016 give for Si 2p, which we take for the doublet's centre).", "known_errors": "Our lab check was on bare and ended faces of Si, Ge, diamond and SiC, small organic molecules on Si and Ge, and bare III–V faces. r²SCAN missed 31 measured shifts between two lines of one element in one sample by 0.12 eV on average, or 25% of their mean size (HSE06 by 0.12 eV and PBEsol by 0.14 eV), and by 0.6 at most, and had the right sign in 24 of the 25 of 0.2 eV or more. It missed 6 distances between lines of unlike elements by 0.17 eV on average, or 0.06% (HSE06 by 0.16 eV and PBEsol by 0.24 eV), and by 0.3 at most. In a change of those from one species or surface to another it missed by 0.23 eV, or 25% of the changes' mean size. That met our own marks. On the molecules by which we chose the PAW files, r²SCAN's shifts differed on average from those of all-electron PySCF, whose whole core relaxes, by 0.03 eV for O (2%; 8 molecules; 0.05 eV in the final-state part alone), 0.05 eV for C (1%; 10 molecules; 0.03 eV in the final-state part alone) and 0.18 eV for Si (7%; 6 molecules; 0.11 eV in the final-state part alone). In tests on a few insulators and semiconductors, a line moved by 0.03 eV on average and 0.16 at most with the holes twice as far apart, at the same coverage (21 holes, in PBEsol); by 0.03 eV on average and 0.10 at most with a thicker slab (9 holes, in PBEsol); by 0.01 eV on average and 0.08 at most with a finer k-mesh (15 holes, in PBEsol); by 0.03 eV on average and 0.13 at most with a cutoff of 600 eV and exact projectors (9 holes, in r²SCAN). No shift of a surface species from a free molecule was checked against measurements, and such a one also has the error of the face's vacuum level. The lines are for this coverage, and include the field of the species in the other cells. In three PBEsol tests outside metals, a quarter of the coverage moved a line by 0.14 to 0.37 eV, or 14 to 27% of the species' change to the vacuum level. A line also depends on its structure: bonds 0.02 Å shorter moved one molecule's Hf 4f by 0.22 eV.", "substrate": {"about": "Its own lines are of a hole on one atom near the clean slab's middle, which is only 6 Å under its outermost atoms, moved by their initial-state shifts to the mean of that element's atoms there.", "binding_energy_eV": {"Si 2p3/2": {"r²SCAN": 103.57, "HSE06": 103.68, "PBEsol": 103.71}}, "standard_deviation_of_those_atoms'_levels_in_r²SCAN_eV": {"Si": 0.15}, "electronic_permittivity_in_the_slab's_middle_in_r²SCAN": 11.2, "change_of_the_vacuum_level_from_the_clean_face's_in_r²SCAN_eV": -0.19}, "lines": [{"line": "O 1s", "atom": "O1", "which_is": "O in C4H8O, bonded to C, and to Si of the surface", "atoms_like_it_with_itself": 1, "bond_lengths_ang": {"C": [1.43], "surface Si": [1.64]}, "height_over_the_clean_face's_outermost_heavy_atom_ang": -0.5, "binding_energy_eV": {"r²SCAN": 536.07, "HSE06": 536.03, "PBEsol": 536.14}, "shifts": [{"from": "free butanal's O bonded to C", "eV": {"r²SCAN": -2.13, "HSE06": -2.17, "PBEsol": -2.15}, "initial-state_part_in_r²SCAN_eV": 0.36, "final-state_part_in_r²SCAN_eV": -2.49}], "in_r²SCAN": {"bader_charge_without_and_with_the_hole_e": [-1.4, -0.82], "species'_gain_of_bader_electrons_with_the_hole": 0.3, "correction_for_the_hole's_images_already_included_eV": 2.65}}, {"line": "C 1s", "atom": "C2", "which_is": "C in C4H8O, bonded to H, O and C, and to Si of the surface", "atoms_like_it_with_itself": 1, "bond_lengths_ang": {"H": [1.1], "O": [1.43], "C": [1.52], "surface Si": [1.92]}, "height_over_the_clean_face's_outermost_heavy_atom_ang": -0.1, "binding_energy_eV": {"r²SCAN": 290.0, "HSE06": 290.08, "PBEsol": 290.02}, "shifts": [{"from": "free butanal's C bonded to H, O and C", "eV": {"r²SCAN": -3.66, "HSE06": -3.71, "PBEsol": -3.57}, "initial-state_part_in_r²SCAN_eV": -0.81, "final-state_part_in_r²SCAN_eV": -2.85}], "in_r²SCAN": {"bader_charge_without_and_with_the_hole_e": [-0.15, -0.8], "species'_gain_of_bader_electrons_with_the_hole": 0.35, "correction_for_the_hole's_images_already_included_eV": 2.73}}, {"line": "C 1s", "atom": "C3", "which_is": "C in C4H8O, bonded to 2 H and 2 C", "atoms_like_it_with_itself": 2, "bond_lengths_ang": {"H": [1.09, 1.09], "C": [1.52, 1.53]}, "height_over_the_clean_face's_outermost_heavy_atom_ang": 2.4, "binding_energy_eV": {"r²SCAN": 289.47, "HSE06": 289.49, "PBEsol": 289.49}, "shifts": [{"from": "free butanal's C bonded to 2 H and 2 C (the one at 290.87 eV in r²SCAN, 1.52 and 1.52 Å from its heavy neighbours)", "eV": {"r²SCAN": -1.4, "HSE06": -1.4, "PBEsol": -1.44}, "initial-state_part_in_r²SCAN_eV": -0.06, "final-state_part_in_r²SCAN_eV": -1.34}], "in_r²SCAN": {"bader_charge_without_and_with_the_hole_e": [0.05, -1.08], "species'_gain_of_bader_electrons_with_the_hole": 0.16, "range_of_the_like_atoms'_initial-state_shifts_from_this_one_eV": [0.0, 0.16], "correction_for_the_hole's_images_already_included_eV": 3.28}}, {"line": "C 1s", "atom": "C4", "which_is": "C in C4H8O, bonded to 3 H and C", "atoms_like_it_with_itself": 1, "bond_lengths_ang": {"H": [1.09, 1.09, 1.09], "C": [1.52]}, "height_over_the_clean_face's_outermost_heavy_atom_ang": 2.6, "binding_energy_eV": {"r²SCAN": 289.46, "HSE06": 289.47, "PBEsol": 289.45}, "shifts": [{"from": "free butanal's C bonded to 3 H and C", "eV": {"r²SCAN": -1.33, "HSE06": -1.32, "PBEsol": -1.37}, "initial-state_part_in_r²SCAN_eV": -0.12, "final-state_part_in_r²SCAN_eV": -1.21}], "in_r²SCAN": {"bader_charge_without_and_with_the_hole_e": [0.08, -1.11], "species'_gain_of_bader_electrons_with_the_hole": 0.13, "correction_for_the_hole's_images_already_included_eV": 3.35}}, {"line": "Si 2p3/2", "atom": "Si5", "which_is": "surface Si bonded to H and 2 Si, and to C of the species", "atoms_like_it_with_itself": 1, "bond_lengths_ang": {"H": [1.5], "Si": [2.34, 2.36], "species C": [1.92]}, "height_over_the_clean_face's_outermost_heavy_atom_ang": -1.4, "binding_energy_eV": {"r²SCAN": 103.92, "HSE06": 104.01, "PBEsol": 103.97}, "shifts": [{"from": "the substrate's own line", "eV": {"r²SCAN": 0.35, "HSE06": 0.33, "PBEsol": 0.26}, "initial-state_part_in_r²SCAN_eV": -0.12, "final-state_part_in_r²SCAN_eV": 0.47}], "in_r²SCAN": {"bader_charge_without_and_with_the_hole_e": [1.32, -0.02], "correction_for_the_hole's_images_already_included_eV": 2.49}}, {"line": "Si 2p3/2", "atom": "Si6", "which_is": "surface Si bonded to O and 2 Si, and to O of the species", "atoms_like_it_with_itself": 1, "bond_lengths_ang": {"O": [1.65], "Si": [2.33, 2.37], "species O": [1.64]}, "height_over_the_clean_face's_outermost_heavy_atom_ang": -1.4, "binding_energy_eV": {"r²SCAN": 105.19, "HSE06": 105.28, "PBEsol": 105.14}, "shifts": [{"from": "the substrate's own line", "eV": {"r²SCAN": 1.62, "HSE06": 1.59, "PBEsol": 1.43}, "initial-state_part_in_r²SCAN_eV": 0.86, "final-state_part_in_r²SCAN_eV": 0.76}], "in_r²SCAN": {"bader_charge_without_and_with_the_hole_e": [1.67, 0.87], "correction_for_the_hole's_images_already_included_eV": 2.47}}], "agreement_of_the_functionals": {"shifts_whose_sign_they_agree_on": 6, "shifts_whose_sign_they_disagree_on": 0, "their_mean_span": "0.09 eV, or 5% of the shifts' mean size"}, "clean_face's_top_atoms'_binding_energies_in_r²SCAN_eV": ["O bonded to H and Si, 0.0 Å deep: 536.60", "Si bonded to O and 3 Si, 1.5 Å deep: 104.55", "Si bonded to H and 3 Si, 1.5 Å deep: 103.77", "Si bonded to 4 Si, 2.8 Å deep: 103.48"], "structure": {"about": "In Å, with z along the outward normal. The atoms with lines are numbered, and the rest of the species and the slab's nearest atoms follow.", "cell_ang": [[10.872, 0.0, 0.0], [0.0, 10.872, 0.0], [0.0, 0.0, 24.0]], "atoms": ["O1 0.00 0.00 0.00", "C2 1.33 -0.35 0.39", "C3 0.60 -0.18 2.83", "C4 1.33 1.13 3.09", "Si5 2.17 -1.44 -0.96", "Si6 -0.66 1.14 -0.99", "C 1.26 -1.04 1.75", "H 0.88 1.66 3.93", "H 1.30 1.80 2.23", "H 2.38 0.95 3.33", "H 0.56 -0.77 3.75", "H -0.43 0.02 2.54", "H 0.72 -1.99 1.64", "H 2.28 -1.30 2.04", "H 1.93 0.57 0.49", "H 3.12 -2.38 -0.28", "O -1.64 2.11 -0.08", "H -1.24 2.85 0.38", "Si -2.02 -0.15 -2.35", "Si 3.45 -0.06 -2.34", "Si 0.69 -2.75 -2.26", "Si 0.79 2.52 -2.26", "O 2.10 3.87 0.47", "H -0.81 -4.03 0.33", "H 4.69 1.38 0.30", "H -2.82 -1.01 0.95", "Si 4.32 1.75 -1.10", "H 2.67 4.50 0.93", "Si 2.59 3.46 -1.07"]}, "run_times": ["the ground state of a slab in VASP, in PBEsol and then r²SCAN, with its answer to a field (97 atoms): 595 s on 16 vCPUs (AMD EPYC).", "the ground state of a slab in VASP, in PBEsol and then r²SCAN and then HSE06 (97 atoms): 735 s on 16 vCPUs (AMD EPYC).", "a core hole of a slab in VASP, in PBEsol and then r²SCAN, 6 runs (97 atoms): 223 to 310 s each on 16 vCPUs (AMD EPYC, Intel Xeon).", "a core hole of a slab in VASP, in PBEsol and then r²SCAN and then HSE06, 6 runs (97 atoms): 287 to 484 s each on 16 vCPUs (AMD EPYC)."]}